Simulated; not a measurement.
{"formula": "Fe2PdBr6Cl2", "space_group": "P-3", "property": "band gap", "method": {"name": "HSE06, without phonons or spin–orbit coupling", "program": "dft", "known_error": "In our tests on 44 magnetic insulators of 3d metals, HSE06 missed the measured gap, mostly an edge of absorption, by 0.7 eV on average, and was usually too wide."}, "notes": ["The least direct gap is taken within one spin.", "HSE06's band edges were sought on its k-mesh, at points where the ground state's bands lie at or near their edges, and where its own levels pointed to a narrower gap. So a place that symmetry doesn't fix is usually taken from those bands, and is only rough.", "Coordinates of k are in the reciprocal axes of the conventional cell.", "The remaining notes are on the crystal's structure and ground state.", "r²SCAN+U+rVV10 can choose the wrong magnetic order, or give one to a crystal that really has none."], "structure": {"cell": {"a": 6.521, "c": 8.987}, "sites": [["Fe", "2d", "1/3", "2/3", 0.2582], ["Pd", "1a", 0, 0, 0], ["Br", "6g", -0.01, 0.3191, 0.1722], ["Cl", "2d", "1/3", "2/3", 0.4965]], "relaxed_in": "r²SCAN+U+rVV10 (U = 2.5 eV on Fe)", "starting_structure": "a calculated one from the Alexandria database"}, "values": {"band_gap_eV": 2.06, "gap_type": "between opposite spins", "valence_top_at": "L", "conduction_bottom_at": "near k = (0.36, −0.13, 0.37)", "least_direct_gap_eV": 2.34, "least_direct_gap_at": "near k = (0.56, −0.15, 0.44)", "sizes_of_the_largest_moments_within_atomic_spheres_μB": {"Fe": 3.8, "Pd": 1.07, "Cl": 0.19}}, "ground_state": {"method": "r²SCAN+U+rVV10", "program": "dft", "energy_above_hull_meV_per_atom": 98, "band_gap_eV": 1.11, "magnetic_order": "ferrimagnetic"}, "notes_on_the_results": {"notes": ["The valence top is in the minority spin, and the conduction bottom in the other.", "At their nearest, the two edges' k-points lie 0.28 Å⁻¹ apart."]}, "run_times": {"this_property": ["HSE06 single point with band energies (11 atoms, 24 k-points, bands at 2 k-points, spin-polarised): 23 s on 16 vCPUs (AMD EPYC)."]}}